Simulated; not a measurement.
{"molecule": "AlH2(vinyl)", "what": "The cross section and rate for the ionisation of dihydrido(vinyl)aluminium by electrons, with its polarisability, in the gas", "formula": "C2H5Al", "ligands": {"vinyl": "vinyl"}, "about": "Each species is calculated as one molecule in vacuum, in its lowest form found. Molecules are chosen to fill series, and some have never been made.", "series": ["The ions of MH2(vinyl), in the gas", "The ions of Al(vinyl)X2, in the gas", "The ions of AlH2X, in the gas", "The ions of AlHₙ(vinyl), in the gas", "The ions of AlH₃₋ₙ(vinyl)ₙ, in the gas"], "method": {"structure": "The lowest form found of the neutral, a singlet, from starts that the learned potential OrbMol-v2 proposed. It was relaxed in ωB97X-D3(BJ), in PySCF.", "cross_section": "The binary-encounter-Bethe (BEB) model of Kim and Rudd (Phys. Rev. A 50, 3954), a formula with no fitted constant, on the binding and kinetic energies of Hartree–Fock orbitals from PySCF 2.15.1. Those are in def2-TZVP. The level with the largest share (82%) of the orbital that ωB97X-D3(BJ)'s ion lacks is moved to ωB97M-V's vertical ionisation energy, as is any that lies above that, and the others keep Hartree–Fock's energies, which are often too deep. The rates depend strongly on those levels, so they're rougher than the peak. It's the total over all the ions that a collision gives, but leaves out excitation followed by autoionisation. Orbitals of like energies are listed together. Atoms beyond Ne have that basis uncontracted, and SBKJC core potentials, after Huo and Kim (Chem. Phys. Lett. 319, 576). Ionisation from those cores is left out.", "on_G₀W₀'s_levels": "The same sum, on ωB97X-D3(BJ)'s orbitals in that basis, with their binding energies from PySCF's G₀W₀ (density-fitted, by analytic continuation), and with no level moved. Each estimates a band of the photoelectron spectrum, without spin–orbit coupling, though beyond about 20 eV a real band often breaks up into satellites. Levels that DFT puts deeper than 40 eV only keep DFT's energies, and are marked so. A level's make-up is Löwdin's, in the free atoms' orbitals.", "dipole_and_polarisability": "ωB97M-V without its VV10 term, in PySCF, with all electrons in x2c-TZVPPall and diffuse functions. The polarisability is the electronic part alone, from the dipole in small static fields."}, "checks_against_measurements": ["On 13 measured peak cross sections of main-group molecules (etchants, CO2 and halides of Si, Ga, Ge and Sn), BEB on Hartree–Fock's levels is off by a mean of 1.54 Å² (20.6%), and it misses the limits that were set beforehand (20% in values, 50% in their differences, and 85% of those with the right sign). Its mean signed error is -9.8%, and its largest is 3.71 Å². Its differences between related molecules are 38% off, and 10 of the 11 that are clearly not zero have the right sign. On those 13, BEB on G₀W₀'s levels is off by 22.7%, and misses the limits too. On 7 more (alcohols, oxides of nitrogen and C2H2), which are too few to judge, the two are off by 12.5% and 20.6%, or 16.1% and 19.5% with a rough value for SiMe4.", "The rates, and the cross sections away from the peak, aren't checked.", "On 240 measured photoelectron bands up to 20 eV, of 50 small closed-shell molecules with no metal (matched in order), G₀W₀ is off by a mean of 0.24 eV (1.6%) and at most 1.0 eV, which passes the limit of 3% that was set beforehand. On 58 measured first bands of closed shells, many with heavy atoms, G₀W₀ is off by a mean of 0.15 eV (1.3%) and at most 0.5 eV, which passes the limit of 3% that was set beforehand. Radicals' aren't checked.", "On 16 measured polarisabilities (of hydrides, halides, three metallocenes and OsO4), ωB97M-V is off by a mean of 0.31 Å³ (3.6%), which passes the limit of 6% that was set beforehand, as do its trends. It had no case like this one, so this counts as unchecked."], "vertical_ionisation_energy_eV": {"ωB97M-V": 10.38, "PBE0-D3(BJ)": 10.21, "r²SCAN-D4": 10.06, "B2GP-PLYP-D3(BJ)": 10.43, "CCSD(T)": 10.6}, "Hartree–Fock_orbitals_[binding_eV,kinetic_eV,electrons]": [[10.4, 24.4, 2, "moved to the ionisation energy"], [11.3, 25.9, 2], [11.6, 13.1, 2], [14.3, 18.5, 2], [15.6, 28.1, 2], [17.3, 23.9, 2], [21.0, 33.0, 2], [28.0, 40.2, 2], [305.5, 435.9, 4]], "BEB_cross_section_Å²": {"12 eV": 0.36, "15 eV": 1.57, "20 eV": 3.7, "30 eV": 6.53, "50 eV": 8.48, "70 eV": 8.68, "100 eV": 8.19, "200 eV": 6.21, "500 eV": 3.52, "1000 eV": 2.1}, "its_peak": {"eV": 64, "Å²": 8.7}, "BEB_rate_coefficient_for_Maxwellian_electrons_m³_per_s": {"kT = 2 eV": {"value": 2.3e-16, "with_the_methods'_highest_and_lowest_ionisation_energies": [2.2e-16, 2.5e-16]}, "kT = 3 eV": {"value": 2e-15, "with_the_methods'_highest_and_lowest_ionisation_energies": [1.9e-15, 2.1e-15]}, "kT = 5 eV": {"value": 1.3e-14, "with_the_methods'_highest_and_lowest_ionisation_energies": [1.3e-14, 1.4e-14]}, "kT = 10 eV": {"value": 6.6e-14, "with_the_methods'_highest_and_lowest_ionisation_energies": [6.5e-14, 6.7e-14]}}, "on_G₀W₀'s_levels": {"G₀W₀_levels_[binding_eV,kinetic_eV,electrons,make-up]": [[10.6, 26.3, 2, "95% C 2p"], [10.8, 26.6, 2, "50% C 2p, 31% H 1s"], [11.3, 13.3, 2, "67% H 1s, 30% Al 3p"], [13.6, 22.3, 2, "45% H 1s, 33% C 2p"], [14.6, 25.5, 2, "49% C 2p, 29% H 1s"], [16.0, 23.2, 2, "64% C 2p, 25% H 1s"], [19.0, 33.8, 2, "33% C 2s, 31% H 1s"], [24.2, 40.8, 2, "65% C 2s"], [279.5, 435.4, 4, "99% C 1s", "DFT's"]], "BEB_cross_section_Å²": {"12 eV": 0.44, "15 eV": 1.75, "20 eV": 4.1, "30 eV": 7.12, "50 eV": 9.13, "70 eV": 9.29, "100 eV": 8.74, "200 eV": 6.6, "500 eV": 3.73, "1000 eV": 2.22}, "its_peak": {"eV": 64, "Å²": 9.33}, "BEB_rate_coefficient_for_Maxwellian_electrons_m³_per_s": {"kT = 2 eV": 2.6e-16, "kT = 3 eV": 2.2e-15, "kT = 5 eV": 1.4e-14, "kT = 10 eV": 7.2e-14}, "agreement": "Its first level, at 10.56 eV, is 2% above ωB97M-V's vertical ionisation energy. Its peak is 7% above that on Hartree–Fock's levels, and its rate at kT = 3 eV is 11% above theirs."}, "in_ωB97M-V": {"dipole_moment_D": 0.82, "mean_polarisability_Å³": 8.18}, "atoms_in_ωB97X-D3(BJ)_Å": "Al 0.000 0.000 0.000; H -1.383 -0.567 0.528; H 0.080 0.833 -1.346; C 2.789 0.235 0.446; C 1.664 -0.280 0.952; H 2.789 0.805 -0.481; H 3.761 0.121 0.925; H 1.755 -0.833 1.887", "run_times": ["ωB97X-D3(BJ) relaxations of a neutral species, with its vibrations, and its single points in four functionals and with spin–orbit coupling, and its ions at that structure, its Hartree–Fock orbitals and its dipole in small fields, in PySCF (8 atoms): 176 s on 4 vCPUs (AMD EPYC).", "ωB97X-D3(BJ) single points of a neutral and its cation, with the neutral's Hartree–Fock orbitals and G0W0 levels, in PySCF (8 atoms): 30 s on 4 vCPUs (Intel Xeon)."]}